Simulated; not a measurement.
{"property": "XPS core-level shifts at a defect", "host": "4H-SiC", "formula": "SiC", "space_group": "P6_3mc", "defect": "B on a site of C next to an interstitial H", "symbol": "B_C–H_i(0)", "charge": 0, "series": ["Core-level shifts of B in 4H-SiC", "Core-level shifts of the host's atoms around a guest on a site of C next to an interstitial H in 4H-SiC"], "method": "Every value is calculated by DFT, and not measured, in the plane-wave PAW program VASP 6.6.1. The cell has 160 sites, on a lattice from r²SCAN in our DFT code, with one mean-value k-point, a cutoff of 410 eV and the PAW files B_GW, C, H and Si_GW. The start is the lowest state of this charge in an earlier search of many sites, shapes and spins, in r²SCAN and HSE06. Its relaxation is in the meta-GGA r²SCAN, as a closed shell. That state's bonds, charges and core levels are used to choose at most three atoms, within 5.5 Å of the defect. On that structure, r²SCAN, the screened hybrid HSE06 and the GGA PBEsol give each one's binding energy as the difference of two total energies (ΔSCF), without and with a whole core hole. Its electron leaves the cell, the valence electrons relax, and the atoms and the other core electrons are held. The hole has no spin, and there is no spin–orbit coupling. Such an energy holds a constant of the PAW file, so only its shift is given, from a reference in the same supercell. Our own code aligns each cell with the perfect one by its far atoms' core levels, and takes out the potential of a charged defect's images, as Kumagai and Oba's point charges (Phys. Rev. B 89, 195205) in the crystal's calculated static permittivity. Bader charges are from critic2, with the smooth valence density summed in the whole density's basins, so they can differ from all-electron ones. The warm-ups start from neutral atoms' density, which in a charged cell draws a harmless warning from VASP's mixer (BRMIX).", "definitions": "A positive shift is to a higher binding energy. It's that between two peaks of one sample, with one Fermi level, in the limit of few defects. A defect that moves the Fermi level also moves all the peaks together, which isn't counted. A charged defect's own potential is counted, with no screening by free carriers or by a nearby defect of the other sign. The initial-state part is from the Kohn–Sham core level in the ground state, and the screening part is the rest, which is negative where the electrons screen the hole better than at the reference. The final state is the one that an SCF with a closed shell reached, and there are no satellites, widths or intensities. Few atoms lie beside a dilute defect, so a shift doesn't show that its peak could be seen. A small v is a vacancy.", "lab_check": "This method missed its lab check, whose mark was a mean miss of 25%. On 36 shifts of a host's atom with one or two known bonds changed, r²SCAN's mean miss was 0.63 eV, or 56% of the measured shifts' mean size (59% in HSE06 and 52% in PBEsol). Of the 34 that were measured at 0.3 eV or more, it gave 33 the right sign and 1 almost no shift, but it gave the smaller shift of Si–H in silicon the wrong sign. All are lines of O, C, Si, Ge or As, so no metal's line was checked, and none was measured at a lone defect in a bulk crystal. They are of the same bond at a surface, at an interface or in a film, where its strain, screening and charge differ. Our shift was too large in 13 of the 14 where our defect was charged (mostly O–H), and too small in 15 of the 22 where it was neutral. On 6 shifts between two forms of a guest, mostly in heavily doped or implanted samples, r²SCAN's mean miss was 2.55 eV (89%), with every sign right. Most of that miss is from two shifts in SiO₂ between forms of opposite charge, which it made about 2.5 times too large.", "known_error": "In our tests in r²SCAN, a cell about twice as large moved 35 shifts at 16 charged defects by a mean 0.02 eV (1.5% of their mean size) and at most 0.08, and 12 shifts at 6 neutral ones by a mean 0.04 eV (6%) and at most 0.15, at a deep defect in silicon. A cutoff of 600 eV with harder PAW files for the light elements moved 20 shifts by a mean 0.01 eV (0.7%). Like atoms' core levels in the perfect cells differ by up to 0.04 eV, and mostly by under 0.01, so a shift of under 0.1 eV means little. Searching 61 defects again, with three times the random moves, found a lower state at 7 of their 183 stable charges (4%).", "notes": ["H has no core level.", "In our test on one pair of gas molecules, the frozen core of this PAW file for B made the B 1s shift 7% larger than all-electron ΔSCF's in PySCF.", "In our tests on a few gas molecules, the frozen core of this PAW file for Si made Si 2p shifts about 10% larger than all-electron ΔSCF's in PySCF with bonds to F or Cl, and about 20% with bonds to O."], "lines": [{"line": "B 1s", "atom": "B2", "which": "the defect's own B", "neighbours_in_r²SCAN": "1 H at 1.18 Å and 4 Si at 1.94 to 2.03 Å", "Bader_charge_in_r²SCAN_e": -1.27, "against": "the line of B_Si(-1) in the same crystal", "shift_eV": {"r²SCAN": -2.03, "HSE06": -2.09, "PBEsol": -1.87}, "agreement_between_methods": "The three methods agree on the sign. They span 0.22 eV, or 11% of their mean size.", "parts_in_r²SCAN_eV": {"initial_state": -1.91, "screening": -0.12}, "alignment_and_images_included_in_r²SCAN_eV": 0.42, "reference_sites_in_r²SCAN": [{"neighbours": "4 C at 1.77 to 1.78 Å", "Bader_charge_e": 1.7}]}, {"line": "Si 2p", "atom": "Si5", "which": "the Si whose bonds the defect changes most, or one of several such, which is on or near a site of its own, 1.9 Å from the nearest part of the defect", "neighbours_in_r²SCAN": "3 C at 1.88 to 1.91 Å and 1 B at 1.94 Å", "Bader_charge_in_r²SCAN_e": 2.6, "against": "the line of Si on the same kind of site in the perfect crystal", "shift_eV": {"r²SCAN": -0.48, "HSE06": -0.48, "PBEsol": -0.45}, "shift_from_the_mean_line_of_all_its_sites_eV": {"r²SCAN": -0.47, "HSE06": -0.46, "PBEsol": -0.43}, "agreement_between_methods": "The three methods agree on the sign. They span 0.03 eV, or 6% of their mean size.", "parts_in_r²SCAN_eV": {"initial_state": -0.42, "screening": -0.06}, "alignment_and_images_included_in_r²SCAN_eV": 0.01, "reference_sites_in_r²SCAN": [{"share": 0.5, "neighbours": "4 C at 1.88 to 1.89 Å", "Bader_charge_e": 2.74, "shift_from_the_mean_eV": -0.02}, {"is_this_atom's": true, "share": 0.5, "neighbours": "4 C at 1.89 to 1.90 Å", "Bader_charge_e": 2.73, "shift_from_the_mean_eV": 0.02}]}, {"line": "C 1s", "atom": "C18", "which": "of the C at and around the defect, the one with the largest initial-state shift, which is on or near a site of its own, 3.1 Å from the nearest part of the defect", "neighbours_in_r²SCAN": "4 Si at 1.87 to 1.89 Å", "Bader_charge_in_r²SCAN_e": -2.74, "against": "the line of C on the same kind of site in the perfect crystal", "shift_eV": {"r²SCAN": -0.08, "HSE06": -0.08, "PBEsol": -0.07}, "shift_from_the_mean_line_of_all_its_sites_eV": {"r²SCAN": -0.05, "HSE06": -0.05, "PBEsol": -0.05}, "agreement_between_methods": "The three methods agree that it's within 0.1 eV of zero. They span 0.01 eV.", "parts_in_r²SCAN_eV": {"initial_state": -0.07, "screening": -0.01}, "alignment_and_images_included_in_r²SCAN_eV": 0.01, "reference_sites_in_r²SCAN": [{"share": 0.5, "neighbours": "4 Si at 1.88 to 1.90 Å", "Bader_charge_e": -2.73, "shift_from_the_mean_eV": -0.03}, {"is_this_atom's": true, "share": 0.5, "neighbours": "4 Si at 1.89 Å", "Bader_charge_e": -2.73, "shift_from_the_mean_eV": 0.03}]}], "structure_in_r²SCAN": {"shape": "One H lies between the sites, with 1 B at 1.18 Å and 2 Si at 1.69 to 1.70 Å. One B lies on a 4-fold site of C, with 1 H at 1.18 Å and 4 Si at 1.94 to 2.03 Å. Those two atoms are 1.18 Å apart. The site of C that holds B is of kind 2 of 2, which has 4 Si at 1.89 Å in the perfect crystal.", "largest_force_eV_per_Å": 0.03, "triplet_above_the_closed_shell_at_this_structure_and_k_point_eV": 2.91, "nearest_and_most_shifted_atoms": {"columns": "atom, x, y and z (Å from the defect's middle), Bader charge (e), and initial-state shift (eV; B 1s, C 1s and Si 2p) from its own site in the perfect crystal, or for one of the defect's own atoms from its reference", "rows": ["H1 -0.419 0.239 -0.344 -1.08 –", "B2 0.419 -0.239 0.344 -1.27 -1.91", "Si3 0.479 -0.272 -1.686 +2.65 +0.09", "Si4 -1.208 0.701 1.087 +2.63 +0.05", "Si5 0.387 -2.074 0.977 +2.60 -0.42", "Si6 1.993 0.707 0.976 +2.59 -0.41", "C7 -1.116 -1.140 -2.196 -2.72 +0.05", "C8 -2.681 -0.236 0.364 -2.72 +0.05", "C9 0.434 1.541 -2.196 -2.72 +0.05", "C10 -1.133 2.443 0.364 -2.73 +0.04", "Si11 -2.651 -0.240 -1.539 +2.73 +0.10", "Si12 -1.113 2.420 -1.538 +2.73 +0.10", "C13 1.961 -2.919 0.347 -2.73 -0.04", "C14 3.515 -0.231 0.347 -2.73 -0.03", "C15 0.418 -2.030 2.882 -2.72 -0.02", "C16 1.970 0.658 2.881 -2.72 -0.02", "C17 -1.150 -2.943 0.342 -2.74 -0.07", "C18 1.975 2.472 0.341 -2.74 -0.07", "Si19 -1.130 -4.701 0.976 +2.73 -0.07"]}, "references": {"B_Si(-1)": "One B lies on a 4-fold site of Si, with 4 C at 1.77 to 1.78 Å. The site of Si that holds B is of kind 2 of 2, which has 4 C at 1.89 to 1.90 Å in the perfect crystal."}, "primitive_cell_Å": ["3.0779 0.0000 0.0000", "-1.5390 2.6655 0.0000", "0.0000 0.0000 10.0772"], "supercell_matrix": [[0, 4, 0], [2, -1, -1], [-5, -2, 0]], "nearest_image_Å": 12.3}, "run_times": ["r²SCAN relaxation in VASP, with core levels and a triplet's single point, 2 runs (160 to 161 atoms): 277 to 383 s each on 16 vCPUs (AMD EPYC).", "r²SCAN relaxation of the perfect cell in VASP, with core levels and Bader charges (160 atoms): 369 s on 16 vCPUs (AMD EPYC).", "r²SCAN single point in VASP, and its Bader charges in critic2, 3 runs (160 to 161 atoms): 228 to 264 s each on 16 vCPUs (AMD EPYC, Intel Xeon).", "r²SCAN single points without a core hole and with each, in VASP, from a semilocal warm-up, 4 runs (160 to 161 atoms): 379 to 752 s each on 16 vCPUs (AMD EPYC, Intel Xeon).", "HSE06 single point without a core hole, in VASP, from a semilocal warm-up, 3 runs (160 to 161 atoms): 400 to 693 s each on 16 vCPUs (AMD EPYC).", "HSE06 single point with a core hole, in VASP, from a semilocal warm-up, 8 runs (160 to 161 atoms): 397 to 755 s each on 16 vCPUs (AMD EPYC).", "PBEsol single points without a core hole and with each, in VASP, from a semilocal warm-up, 4 runs (160 to 161 atoms): 191 to 249 s each on 16 vCPUs (AMD EPYC).", "PBEsol single point without a core hole, in VASP, from a semilocal warm-up (160 atoms): 72 s on 16 vCPUs (AMD EPYC)."]}